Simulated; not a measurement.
{"material": "amorphous Hf₃₉Zr₃₃Al₂₈ oxide", "family": "amorphous high-κ oxides", "design": {"base": "Hf", "second": "Al", "second_percent": 28, "third": "Zr", "third_percent": 33, "fourth": null, "fourth_percent": 0, "nitrogen": 0}, "nominal_atomic_percent": {"Al": 9.79, "Hf": 13.64, "O": 65.03, "Zr": 11.54}, "method": "One cell of this glass, which learned potentials quenched from the melt and DFT then relaxed. One cell's values scatter about the glass's. Springs kept the hot anions from pairing. So fast a quench leaves more disorder than a real glass has, and the composition may really crystallise or unmix. VASP then calculated the cells in r²SCAN+rVV10 at one k-point, without spin. A cell counts as relaxed if no force is over 0.15 eV/Å. A learned potential proposes how the ions follow a strain or a field, and directions in which it slides are pinned. That can leave one cell's modulus a fifth too high. The moduli are Voigt's averages, an upper bound. Neighbours are counted within 1.32 times the cation's usual distance to its three nearest anions, and their means are over the cations. The mean bond length averages each kind of bond's median. The formation energy is from the elements' crystals and molecules, whose runs had their own cutoff and k-meshes, with no correction. The electrons' responses are plain r²SCAN's. The spectrum is of independent electrons on a finer mesh, with the empty bands raised by HSE06's shift. Tauc's line is fitted where α is 30,000 to 200,000 per cm, and no gap is given where it ends well below the cells' lowest transitions. The index is at 633 nm, from ε∞ in a finite field, with that spectrum's dispersion.", "check_against_measurements": {"summary": "Against measurements on dense films and bulk glasses of oxides and oxynitrides, this method's mean error, and its root-mean-square error in a change, were: density 1% low and 5% (45 cases); Young's modulus 18% low and 21% (29 cases); index 1% high and 3% (34 cases); dielectric constant κ 3% low and 37% (76 cases); Tauc gap 13% low and 23% (31 cases, and 1 with no value). Over amorphous materials of all sorts, they were 1% high and 2% for 50 bond lengths, and 1% high and 13% for 53 coordination numbers. No formation energy or thermal conductivity was compared.", "properties": {"density": {"bar": "met", "least_change_taken_as_resolved": "12%"}, "Young's modulus": {"bar": "missed, with an error in a change of 21% (23% among films), against a bar of 11% and 64% for predicting no change", "least_change_taken_as_resolved": "26%"}, "refractive index": {"bar": "missed, with an error in a change of 4.1% among films, against a bar of 3.5% and 19% for predicting no change", "least_change_taken_as_resolved": "7%"}, "dielectric constant κ": {"bar": "missed, with an error in a change of 37% (45% among films), against a bar of 15% and 90% for predicting no change", "least_change_taken_as_resolved": "57%"}, "Tauc gap": {"bar": "missed, with an error in a change of 23%, against a bar of 9% and 39% for predicting no change", "least_change_taken_as_resolved": "26%"}, "mean bond length": {"bar": "missed, with an error in a change of 2.7% among films, against a bar of 2% and 22% for predicting no change", "least_change_taken_as_resolved": "4%"}, "mean coordination number": {"bar": "missed, with an error in a change of 13% (15% among films), against a bar of 10% and 69% for predicting no change", "least_change_taken_as_resolved": "17%"}}}, "known_limit": "In the comparison with measurements, five of nine films with much La or Zr had a calculated κ of 1.6 to 1.8 times the measured one, though two of LaLuO₃ had a third too little. So a rise in κ that comes from adding either may not be real.", "atoms_in_the_cell": {"Al": 10, "Hf": 14, "O": 65, "Zr": 11}, "density_g_per_cm3": 6.801, "youngs_modulus_gpa": 149.7, "mean_coordination": 5.857, "mean_bond_length_angstrom": 2.045, "formation_energy_ev_per_atom": -3.577, "static_dielectric_constant": 18.991, "refractive_index": 2.051, "tauc_gap_ev": 5.334, "bulk_modulus_gpa": 147.766, "shear_modulus_gpa": 56.23, "electronic_dielectric_constant": 4.088, "hse06_gap_between_levels_at_gamma_ev": 5.155, "failures": [], "structure_from_the_learned_potential": {"cubic_cell_side_angstrom": 10.552, "positions_angstrom": {"Al": [[3.25, 2.439, 0.691], [6.568, 9.163, 1.954], [0.601, 8.614, 5.55], [7.061, 6.502, 0.476], [8.753, 7.779, 7.331], [9.615, 4.427, 1.598], [3.771, 8.488, 5.171], [2.125, 5.243, 1.422], [1.325, 4.425, 9.403], [4.933, 5.119, 10.464]], "Hf": [[9.171, 7.153, 2.932], [3.064, 0.692, 6.881], [3.992, 4.351, 7.26], [7.475, 4.902, 7.903], [8.07, 9.79, 4.924], [3.566, 3.537, 4.049], [7.487, 9.525, 9.457], [5.9, 2.21, 9.23], [0.881, 9.933, 1.264], [3.694, 10.23, 9.869], [8.399, 1.296, 1.845], [1.87, 7.565, 7.861], [0.614, 1.001, 4.268], [5.166, 7.642, 8.143]], "O": [[7.042, 8.171, 7.986], [7.664, 8.569, 3.228], [2.488, 0.882, 1.165], [8.159, 7.864, 10.414], [0.442, 5.341, 0.674], [9.715, 2.828, 0.787], [1.504, 9.669, 6.819], [6.958, 0.269, 6.135], [5.942, 5.679, 6.716], [6.042, 6.176, 9.493], [8.393, 3.472, 2.657], [7.657, 0.684, 3.528], [10.353, 3.783, 8.83], [0.063, 7.566, 4.199], [2.774, 8.969, 0.653], [2.241, 7.657, 5.564], [6.195, 4.965, 1.134], [4.486, 7.604, 3.816], [10.068, 10.019, 5.146], [0.269, 4.831, 5.586], [9.971, 2.455, 4.808], [1.455, 1.653, 6.156], [9.943, 1.523, 7.776], [4.559, 3.879, 9.315], [4.778, 0.928, 7.955], [2.215, 3.749, 0.215], [6.002, 3.231, 7.362], [4.919, 9.749, 2.236], [10.32, 8.19, 1.456], [5.467, 9.194, 9.712], [10.551, 7.622, 6.897], [8.651, 5.931, 1.173], [3.933, 2.572, 6.01], [1.854, 9.892, 3.226], [2.223, 0.628, 8.806], [7.575, 10.182, 0.949], [1.132, 6.136, 9.023], [4.176, 3.217, 1.959], [4.497, 1.444, 10.452], [7.523, 1.006, 9.139], [3.458, 8.845, 8.272], [8.047, 7.91, 5.692], [10.151, 5.27, 3.153], [3.725, 10.263, 5.146], [5.172, 4.885, 3.868], [10.284, 0.594, 2.459], [3.562, 6.27, 7.902], [3.033, 4.967, 5.451], [6.762, 2.219, 1.045], [8.705, 3.991, 6.682], [0.78, 8.574, 9.453], [7.777, 5.924, 3.994], [5.121, 8.02, 6.149], [2.071, 4.432, 3.023], [7.554, 3.615, 9.405], [7.038, 3.277, 4.712], [5.04, 1.896, 3.833], [5.966, 7.563, 1.413], [10.228, 0.401, 10.324], [9.08, 9.386, 8.126], [3.606, 6.002, 0.619], [2.175, 6.802, 2.489], [2.129, 3.789, 7.882], [8.841, 6.31, 8.439], [2.311, 1.931, 3.724]], "Zr": [[8.903, 4.191, 4.593], [6.26, 3.483, 2.568], [1.446, 5.915, 4.341], [6.006, 1.932, 5.723], [9.166, 2.297, 9.511], [10.092, 6.997, 10.21], [0.298, 3.216, 6.846], [6.025, 6.518, 4.838], [3.584, 0.476, 3.049], [0.27, 10.36, 8.391], [3.867, 7.704, 1.839]]}}, "structure_relaxed_by_dft": {"cubic_cell_side_angstrom": 10.552, "positions_angstrom": {"Al": [[3.238, 2.433, 0.7], [6.567, 9.155, 1.95], [0.597, 8.614, 5.544], [7.06, 6.499, 0.476], [8.752, 7.779, 7.333], [9.62, 4.417, 1.6], [3.768, 8.483, 5.17], [2.123, 5.242, 1.422], [1.322, 4.431, 9.401], [4.932, 5.117, 10.462]], "Hf": [[9.17, 7.149, 2.923], [3.07, 0.69, 6.888], [3.991, 4.353, 7.26], [7.469, 4.911, 7.91], [8.066, 9.787, 4.93], [3.559, 3.539, 4.051], [7.49, 9.525, 9.459], [5.905, 2.213, 9.233], [0.877, 9.932, 1.266], [3.705, 10.239, 9.868], [8.409, 1.287, 1.848], [1.872, 7.57, 7.857], [0.614, 1.007, 4.277], [5.165, 7.653, 8.144]], "O": [[7.048, 8.154, 7.991], [7.67, 8.576, 3.226], [2.484, 0.875, 1.172], [8.153, 7.866, 10.429], [0.441, 5.331, 0.671], [9.724, 2.824, 0.791], [1.503, 9.667, 6.809], [6.955, 0.261, 6.149], [5.943, 5.673, 6.716], [6.042, 6.173, 9.491], [8.401, 3.463, 2.658], [7.667, 0.69, 3.54], [10.349, 3.791, 8.827], [0.057, 7.566, 4.2], [2.768, 8.968, 0.643], [2.238, 7.654, 5.562], [6.197, 4.959, 1.127], [4.49, 7.622, 3.805], [10.065, 10.019, 5.146], [0.276, 4.832, 5.589], [9.976, 2.463, 4.813], [1.458, 1.649, 6.157], [9.936, 1.524, 7.776], [4.566, 3.885, 9.307], [4.773, 0.92, 7.976], [2.224, 3.755, 0.208], [6.01, 3.225, 7.364], [4.92, 9.758, 2.215], [10.323, 8.191, 1.455], [5.469, 9.192, 9.716], [10.549, 7.625, 6.897], [8.654, 5.918, 1.161], [3.933, 2.567, 6.016], [1.855, 9.88, 3.239], [2.218, 0.622, 8.809], [7.579, 10.181, 0.952], [1.136, 6.141, 9.025], [4.173, 3.22, 1.959], [4.486, 1.463, 10.449], [7.521, 1.005, 9.143], [3.457, 8.866, 8.256], [8.043, 7.908, 5.691], [10.151, 5.274, 3.148], [3.729, 10.258, 5.15], [5.17, 4.882, 3.865], [10.295, 0.601, 2.462], [3.567, 6.276, 7.911], [3.042, 4.972, 5.453], [6.771, 2.216, 1.037], [8.702, 4.008, 6.683], [0.775, 8.577, 9.445], [7.773, 5.926, 3.984], [5.112, 8.009, 6.15], [2.067, 4.427, 3.02], [7.556, 3.619, 9.404], [7.041, 3.278, 4.708], [5.033, 1.897, 3.83], [5.967, 7.556, 1.417], [10.218, 0.394, 10.326], [9.077, 9.385, 8.131], [3.606, 6.0, 0.622], [2.175, 6.8, 2.489], [2.129, 3.795, 7.88], [8.846, 6.313, 8.451], [2.308, 1.93, 3.716]], "Zr": [[8.899, 4.196, 4.597], [6.261, 3.478, 2.562], [1.444, 5.919, 4.339], [6.013, 1.93, 5.715], [9.167, 2.3, 9.511], [10.091, 6.994, 10.208], [0.297, 3.217, 6.843], [6.018, 6.512, 4.835], [3.587, 0.469, 3.066], [0.273, 10.363, 8.387], [3.856, 7.708, 1.83]]}}, "run_times": ["melt and quench on the learned potential PET-MAD-S 1.6 (with VASP's single points, to correct its pressure), 6 runs (100 to 103 atoms): 5,882 to 8,952 s each on 4 vCPUs (AMD EPYC).", "r²SCAN+rVV10 relaxation in VASP, 6 runs (100 to 103 atoms): 322 to 648 s each on 16 vCPUs (AMD EPYC, Intel Xeon).", "r²SCAN response to a field in VASP, 4 runs (100 to 103 atoms): 1,632 to 1,844 s each on 16 vCPUs (AMD EPYC).", "r²SCAN+rVV10 force constants in VASP, 4 runs (100 to 103 atoms): 478 to 656 s each on 16 vCPUs (AMD EPYC).", "r²SCAN+rVV10 elastic constants in VASP, 6 runs (100 to 103 atoms): 503 to 2,338 s each on 16 vCPUs (AMD EPYC).", "HSE06 levels in VASP, 4 runs (100 to 103 atoms): 171 to 383 s each on 16 vCPUs (AMD EPYC, Intel Xeon).", "r²SCAN optical spectrum in VASP, 4 runs (100 to 103 atoms): 631 to 853 s each on 16 vCPUs (AMD EPYC, Intel Xeon)."]}